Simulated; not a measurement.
{"formula": "KDy(C2O4)(SO4)·H2O", "space_group": "P2_1/c", "property": "electric field gradients and quadrupole couplings", "method": {"name": "r²SCAN+rVV10", "program": "our DFT code", "known_error": "In our tests on 74 crystals, 83 quadrupole couplings of various elements lay typically 10% from the measured ones, and within 25% four times in five, though small ones can be far off."}, "notes": ["The gradients are for atoms at rest. Vzz is the tensor's principal value of largest size. A coupling is the size of eQVzz/h, for the isotope's tabulated quadrupole moment Q (Stone, IAEA, INDC(NDS)-0833, 2021). A site's number counts its element's sites in the structure's order.", "Our tests had no ²H. Where water or a CH₃, NH₃ or NH₄ group turns, a measured coupling is an average, and can be far smaller.", "Any hyperfine field from the 4f moments of Dy is left out.", "The remaining notes are on the crystal's structure and ground state.", "Dy is calculated as trivalent, with its 4f electrons held in the core, so their moment and levels are left out. Its PAW file is pslibrary's, regenerated with an added f projector that was set by agreement with VASP.", "The gap in r²SCAN+rVV10 is usually too narrow, but the 4f levels that are left out, above all Pr's and Tb's, can really lie inside a wide gap, and make the real one narrower still."], "caution": "Some of these results are doubtful; see the notes after them.", "values": {"sites": {"K": {"Vzz_1e21_V_per_m2": -1.71, "asymmetry": 0.28, "Vzz_axis": "at 12° to its shortest bond (to O)", "isotope": "39K", "quadrupole_coupling_size_MHz": 2.49, "highest_NQR_line_MHz": 1.26}, "Dy": {"Vzz_1e21_V_per_m2": null}, "H1": {"Vzz_1e21_V_per_m2": 3.7, "asymmetry": 0.11, "isotope": "2H", "quadrupole_coupling_size_MHz": 0.255, "highest_NQR_line_MHz": 0.199}, "H2": {"Vzz_1e21_V_per_m2": 3.29, "asymmetry": 0.12, "isotope": "2H", "quadrupole_coupling_size_MHz": 0.228, "highest_NQR_line_MHz": 0.178}, "C1": {"Vzz_1e21_V_per_m2": 4.05, "asymmetry": 0.3}, "C2": {"Vzz_1e21_V_per_m2": 4.08, "asymmetry": 0.34}, "S": {"Vzz_1e21_V_per_m2": -1.45, "asymmetry": 0.72, "isotope": "33S", "quadrupole_coupling_size_MHz": 2.44, "highest_NQR_line_MHz": 1.32}, "O1": {"Vzz_1e21_V_per_m2": 13.8, "asymmetry": 0.06, "isotope": "17O", "quadrupole_coupling_size_MHz": 8.52, "highest_NQR_line_MHz": 2.56}, "O2": {"Vzz_1e21_V_per_m2": -13.0, "asymmetry": 0.74, "isotope": "17O", "quadrupole_coupling_size_MHz": 8.02, "highest_NQR_line_MHz": 2.21}, "O3": {"Vzz_1e21_V_per_m2": -12.2, "asymmetry": 0.57, "isotope": "17O", "quadrupole_coupling_size_MHz": 7.55, "highest_NQR_line_MHz": 2.14}, "O4": {"Vzz_1e21_V_per_m2": 14.0, "asymmetry": 0.14, "isotope": "17O", "quadrupole_coupling_size_MHz": 8.64, "highest_NQR_line_MHz": 2.58}, "O5": {"Vzz_1e21_V_per_m2": -11.7, "asymmetry": 0.51, "isotope": "17O", "quadrupole_coupling_size_MHz": 7.27, "highest_NQR_line_MHz": 2.09}, "O6": {"Vzz_1e21_V_per_m2": 13.0, "asymmetry": 0.03, "isotope": "17O", "quadrupole_coupling_size_MHz": 8.03, "highest_NQR_line_MHz": 2.41}, "O7": {"Vzz_1e21_V_per_m2": -11.7, "asymmetry": 0.54, "isotope": "17O", "quadrupole_coupling_size_MHz": 7.27, "highest_NQR_line_MHz": 2.07}, "O8": {"Vzz_1e21_V_per_m2": -11.6, "asymmetry": 0.65, "isotope": "17O", "quadrupole_coupling_size_MHz": 7.2, "highest_NQR_line_MHz": 2.02}, "O9": {"Vzz_1e21_V_per_m2": 14.0, "asymmetry": 0.03, "isotope": "17O", "quadrupole_coupling_size_MHz": 8.69, "highest_NQR_line_MHz": 2.61}}}, "structure": {"cell": {"a": 6.498, "b": 8.448, "c": 14.425, "beta": 112.99}, "sites": [["K", "4e", 0.0374, 0.1515, 0.3026], ["Dy", "4e", 0.3304, 0.244, 0.5858], ["H", "4e", 0.0344, 0.0368, 0.9213], ["H", "4e", 0.2695, 0.0334, 0.9172], ["C", "4e", 0.3659, 0.5332, 0.733], ["C", "4e", 0.4113, 0.0376, 0.7791], ["S", "4e", 0.2636, 0.6656, 0.0274], ["O", "4e", 0.0531, 0.7427, 0.961], ["O", "4e", 0.1766, 0.0931, 0.945], ["O", "4e", 0.2168, 0.052, 0.1707], ["O", "4e", 0.2466, 0.0068, 0.5034], ["O", "4e", 0.2625, 0.1278, 0.723], ["O", "4e", 0.3024, 0.6891, 0.1336], ["O", "4e", 0.3482, 0.6088, 0.804], ["O", "4e", 0.3942, 0.554, 0.3449], ["O", "4e", 0.4502, 0.7365, 1.0073]], "relaxed_in": "r²SCAN+rVV10", "starting_structure": "a calculated one from the Materials Project"}, "ground_state": {"method": "r²SCAN+rVV10", "program": "our DFT code", "energy_above_hull_meV_per_atom": 14, "magnetic_order_without_4f_moments": "none"}, "notes_on_the_results": {"notes": ["In 10²¹ V/m², Vzz comes out as −6.28 (asymmetry 0.93) at Dy. That isn't given as a value, since the 4f electrons are frozen as a round shell, which leaves out their own gradient.", "Where the asymmetry is near 1, Vzz's sign and axis say little."]}, "run_times": {"this_property": ["Our DFT code, r²SCAN+rVV10 single point with electric field gradients (64 atoms, 60 k-points): 30 s on 16 vCPUs (AMD EPYC)."]}}